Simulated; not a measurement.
{"formula": "Sr3As4", "space_group": "Fdd2", "property": "spin–orbit splittings at the band edges", "method": {"name": "r²SCAN with spin–orbit coupling", "program": "dft", "known_error": "In our tests on 11 semiconductors with no atom heavier than tellurium, r²SCAN's split-off energies were typically 5% under the measured ones (in Carrier and Wei, arXiv:cond-mat/0403409), while its gaps are usually too narrow, and its spin splittings have had only one test against measurement (Sakano et al., arXiv:1205.3005)."}, "notes": ["The bands, and so the gap, were made self-consistent with spin–orbit coupling, with no atom moved.", "Coordinates of k are in the reciprocal axes of the conventional cell."], "caution": "The crystal's structure or ground state is in some doubt; see the notes after the results.", "values": {"r²SCAN_gap_without_the_coupling_eV": 0.85, "r²SCAN_gap_with_the_coupling_eV": 0.83, "valence_top_at": "near k = (0.01, 0.01, 0.45)", "conduction_bottom_at": "near k = (0, 0.01, 0)", "valence_spin_splitting_meV": 1, "conduction_spin_splitting_meV": 1, "conduction_spin_splitting_coefficient_α_eV_Å": 0.11}, "structure": {"cell": {"a": 14.843, "b": 17.858, "c": 5.976}, "sites": [["Sr", "8a", 0, 0, 0], ["Sr", "16b", 0.002, 0.1672, 0.4744], ["As", "16b", 0.0859, 0.3298, 0.4813], ["As", "16b", 0.0858, 0.4978, 0.0012]], "relaxed_in": "r²SCAN+rVV10", "starting_structure": "a measured one from the Crystallography Open Database"}, "ground_state": {"method": "r²SCAN+rVV10", "program": "dft", "energy_above_hull_meV_per_atom": 0, "magnetic_order": "none"}, "notes_on_the_results": {"notes": ["Without the coupling, neither edge is a threefold level that lies clear of the other bands, so no split-off energy is given.", "Spins at the valence edge: the band's two branches lie within 1 meV of each other. The edge is a valley away from the k-points at which time reversal makes them meet, so it has no Rashba coefficient. Of such points the band comes nearest to the edge at the zone-boundary point k = (0.5, 0.5, 0.5), 109 meV lower, near which its branches part by 2αk, with α of 0.61 eV Å roughly along [1 −3 3], 0.08 roughly along [0 0 1], and next to nothing at right angles to both.", "Spins at the conduction edge: the band's two branches lie within 1 meV of each other. Near Γ they part by 2αk, with a linear coefficient α of 0.11 eV Å along [0 1 0] and next to nothing across it. The spins keep mostly to one axis, along [1 0 0]. Their component along it makes up 100% of their squared length, with each direction of k weighted by its splitting squared.", "The remaining notes are on the crystal's structure and ground state.", "At its size, the gap in r²SCAN+rVV10 is typically 20 to 40% too narrow, by our tests, and can be under half the real one."]}, "run_times": {"this_property": ["r²SCAN single point, 2 runs (14 atoms): 12 s (24 k-points) and 35 s (160 k-points) on 4 vCPUs (AMD EPYC).", "r²SCAN single point with band energies (14 atoms, 81 k-points, bands at 89 k-points): 70 s on 16 vCPUs (AMD EPYC).", "r²SCAN single point with band energies (14 atoms, 81 k-points, bands at 18 k-points): 36 s on 4 vCPUs (AMD EPYC).", "r²SCAN+SOC single point with band energies (14 atoms, 45 k-points, with a search for the band edges): 13 min on 16 vCPUs (Intel Xeon).", "Together these used 4.0 vCPU-hours."]}}